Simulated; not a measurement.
{"formula": "Bi3ScTi3O12", "space_group": "Pc", "property": "electric field gradients and quadrupole couplings", "method": {"name": "r²SCAN", "program": "dft", "known_error": "In our tests on 74 crystals, 83 quadrupole couplings of various elements lay typically 10% from the measured ones, and within 25% four times in five, though small ones can be far off."}, "notes": ["The gradients are for atoms at rest. Vzz is the tensor's principal value of largest size. A coupling is the size of eQVzz/h, for the isotope's tabulated quadrupole moment Q (Stone, IAEA, INDC(NDS)-0833, 2021, and for Bi arXiv:2503.19488). A site's number counts its element's sites in the structure's order. The gradients are calculated with harder PAW data than usual, which can change the gradients at elements other than Bi by about a tenth.", "Spin–orbit coupling is left out, which can move the gradients at and beside Bi. In our tests it moved some heavy elements' by next to nothing, and Bi's in Bi₂Se₃ by over half."], "caution": "Some of these results are doubtful; see the notes after them.", "values": {"sites": {"Bi1": {"Vzz_1e21_V_per_m2": -35.8, "asymmetry": 0.36, "Vzz_axis": "at 18° to its shortest bond (to O)", "isotope": "209Bi", "quadrupole_coupling_size_MHz": 365, "highest_NQR_line_MHz": 60.2}, "Bi2": {"Vzz_1e21_V_per_m2": -39.1, "asymmetry": 0.37, "Vzz_axis": "at 29° to its shortest bond (to O)", "isotope": "209Bi", "quadrupole_coupling_size_MHz": 399, "highest_NQR_line_MHz": 65.7}, "Bi3": {"Vzz_1e21_V_per_m2": -18.5, "asymmetry": 0.85, "Vzz_axis": "at 38° to its shortest bond (to O)", "isotope": "209Bi", "quadrupole_coupling_size_MHz": 189, "highest_NQR_line_MHz": 29.5}, "Sc": {"Vzz_1e21_V_per_m2": 3.61, "asymmetry": 0.63, "isotope": "45Sc", "quadrupole_coupling_size_MHz": 19.2, "highest_NQR_line_MHz": 3.94}, "Ti1": {"Vzz_1e21_V_per_m2": 2.45, "asymmetry": 0.36, "isotope": "49Ti", "quadrupole_coupling_size_MHz": 14.6, "highest_NQR_line_MHz": 3.09}, "Ti2": {"Vzz_1e21_V_per_m2": -2.07, "asymmetry": 0.73, "isotope": "49Ti", "quadrupole_coupling_size_MHz": 12.3, "highest_NQR_line_MHz": 2.49}, "Ti3": {"Vzz_1e21_V_per_m2": -2.65, "asymmetry": 0.65, "isotope": "49Ti", "quadrupole_coupling_size_MHz": 15.8, "highest_NQR_line_MHz": 3.24}, "O1": {"Vzz_1e21_V_per_m2": -2.5, "asymmetry": 0.75, "isotope": "17O", "quadrupole_coupling_size_MHz": 1.55, "highest_NQR_line_MHz": 0.427}, "O2": {"Vzz_1e21_V_per_m2": -3.75, "asymmetry": 0.32, "isotope": "17O", "quadrupole_coupling_size_MHz": 2.32, "highest_NQR_line_MHz": 0.683}, "O3": {"Vzz_1e21_V_per_m2": -2.09, "asymmetry": 0.25, "isotope": "17O", "quadrupole_coupling_size_MHz": 1.3, "highest_NQR_line_MHz": 0.384}, "O4": {"Vzz_1e21_V_per_m2": -3.31, "asymmetry": 0.15, "isotope": "17O", "quadrupole_coupling_size_MHz": 2.05, "highest_NQR_line_MHz": 0.612}, "O5": {"Vzz_1e21_V_per_m2": 1.3, "asymmetry": 0.8, "isotope": "17O", "quadrupole_coupling_size_MHz": 0.808, "highest_NQR_line_MHz": 0.221}, "O6": {"Vzz_1e21_V_per_m2": 2.88, "asymmetry": 0.63, "isotope": "17O", "quadrupole_coupling_size_MHz": 1.78, "highest_NQR_line_MHz": 0.501}, "O7": {"Vzz_1e21_V_per_m2": 0.6, "asymmetry": 0.41, "isotope": "17O", "quadrupole_coupling_size_MHz": 0.37, "highest_NQR_line_MHz": 0.108}, "O8": {"Vzz_1e21_V_per_m2": -2.42, "asymmetry": 0.42, "isotope": "17O", "quadrupole_coupling_size_MHz": 1.5, "highest_NQR_line_MHz": 0.434}, "O9": {"Vzz_1e21_V_per_m2": -2.2, "asymmetry": 0.59, "isotope": "17O", "quadrupole_coupling_size_MHz": 1.36, "highest_NQR_line_MHz": 0.385}, "O10": {"Vzz_1e21_V_per_m2": 2.47, "asymmetry": 0.95, "isotope": "17O", "quadrupole_coupling_size_MHz": 1.53, "highest_NQR_line_MHz": 0.407}, "O11": {"Vzz_1e21_V_per_m2": 2.46, "asymmetry": 0.35, "isotope": "17O", "quadrupole_coupling_size_MHz": 1.52, "highest_NQR_line_MHz": 0.446}, "O12": {"Vzz_1e21_V_per_m2": -2.31, "asymmetry": 0.68, "isotope": "17O", "quadrupole_coupling_size_MHz": 1.43, "highest_NQR_line_MHz": 0.399}}}, "structure": {"cell": {"a": 16.741, "b": 5.274, "c": 5.402, "beta": 98.08}, "sites": [["Bi", "2a", 0, 0.2319, 0], ["Bi", "2a", 0.1568, 0.2664, 0.5641], ["Bi", "2a", 0.4557, 0.252, 0.7017], ["Sc", "2a", 0.7243, 0.2527, 0.8645], ["Ti", "2a", 0.3254, 0.2511, 0.0946], ["Ti", "2a", 0.5934, 0.2506, 0.224], ["Ti", "2a", 0.8322, 0.257, 0.3633], ["O", "2a", 0.0785, 0.0067, 0.765], ["O", "2a", 0.0809, 0.4937, 0.2697], ["O", "2a", 0.2207, 0.2968, 0.0505], ["O", "2a", 0.3409, 0.0486, 0.7925], ["O", "2a", 0.363, 0.4681, 0.3797], ["O", "2a", 0.4785, 0.1642, 0.1183], ["O", "2a", 0.5678, 0.4573, 0.4683], ["O", "2a", 0.62, 0.0557, 0.8953], ["O", "2a", 0.7046, 0.3754, 0.2333], ["O", "2a", 0.788, 0.0472, 0.6144], ["O", "2a", 0.835, 0.4324, 0.0331], ["O", "2a", 0.9361, 0.1754, 0.4073]], "relaxed_in": "r²SCAN", "starting_structure": "a guess, made by putting other elements into another crystal's structure, and relaxing or resizing it with learned potentials"}, "ground_state": {"method": "r²SCAN", "program": "dft", "energy_above_hull_meV_per_atom": 8, "magnetic_order": "none"}, "notes_on_the_results": {"notes": ["By Löwdin's projections, Bi1's p orbital along the axis of Vzz holds 0.60 electrons, and the two across it 0.51 each on average; Bi2's p orbital along the axis of Vzz holds 0.62 electrons, and the two across it 0.51 each on average; Bi3's p orbital along the axis of Vzz holds 0.56 electrons, and the two across it 0.50 each on average. These counts move charge from anions to cations, so they compare only between sites with like neighbours, and to about 0.03 electron. In our tests an imbalance of under 0.2 electron followed the gradient poorly.", "Where the asymmetry is near 1, Vzz's sign and axis say little.", "The remaining notes are on the crystal's structure and ground state.", "Without spin–orbit coupling, a wide gap in r²SCAN of an oxide of Bi is typically within about 10% of the measured edge of absorption."]}, "run_times": {"this_property": ["r²SCAN single point with electric field gradients (38 atoms, 84 k-points, 800 eV cutoff): 72 s on 16 vCPUs (AMD EPYC).", "r²SCAN single point (38 atoms, 84 k-points): 43 s on 16 vCPUs (AMD EPYC).", "Together these used 31 vCPU-minutes."]}}